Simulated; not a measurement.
{"subject": "Segregation of Ta in place of Si to the (114)[1-10] symmetric tilt boundary of WSi2 (C11b)", "series": ["Guests in place of Si at the (114)[1-10] symmetric tilt boundary of WSi2 (C11b), in which the guest changes", "Ta in place of Si at the grain boundaries of WSi2 (C11b), in which the boundary changes"], "method": "Plane-wave PAW r²SCAN, at a cutoff of 330 eV, with no spin–orbit coupling, zero-point energy or entropy. The periodic cell has 144 sites and one guest for every 0.82 nm² of the boundary, 9.1 Å from its images. Its size is fixed, and its second boundary, whose atoms are held, is 12.0 Å away. The learned potential PET-MAD proposed forms at the boundary from 63 starts. r²SCAN relaxed 7 of those forms, mostly the likeliest to be lowest. The perfect crystal, in a cell of 81 sites, was searched likewise. Throughout, the perfect crystal included, the guest replaces one Si atom. It may prefer another sort of site, which isn't compared here. A guest beside a vacancy wasn't tried, and a large one may lie lower there. Relaxations ran to 0.015 eV/Å, looser than the program's default, on 4 k-points with a Gaussian smearing of 0.25 eV. Each energy is a single point on 29 k-points, at a smearing of 0.15 eV, with a search for lower electronic states, extrapolated to no smearing. In those the program solves a few k-points and interpolates to the rest, which isn't its default, and the search's trials take a coarser mesh. The other cells' meshes are about as dense. The other methods are such single points on r²SCAN's lowest structures, scaled to their own volume of WSi2: PBEsol (330 eV, lengths × 0.9988) and RPBE (330 eV, lengths × 1.011). Neighbours are an element's atoms up to 1.25 times as far as its nearest. A segregation energy is a form's energy less that of the guest's lowest form in the perfect crystal, so a negative one means that the boundary binds it. The perfect crystal's lowest form was also relaxed in r²SCAN in a cell of 432 sites. That changes its lowest energy by -0.09 eV in r²SCAN, -0.07 eV in PBEsol and -0.06 eV in RPBE, and the segregation energies count from there. Whether the guest would dissolve or precipitate isn't tested.", "known_errors": "In our tests on 6 cases in conducting compounds, twice the area moved the lowest segregation energy by 0.03 eV on average (3% of the mean size, and at most 0.05 eV), and the change in the work of separation by 0.02 eV on average (2% of the mean size, and at most 0.03 eV). Harder searches on other potentials found a form over 0.05 eV lower, in the bulk or at the boundary, in 1 of 20 random cases, and on the faces in 1 of 20. The wider cells were of NiAl, RuAl and TiN, the searches were in those, ZrN and TaN, and neither had a silicide or an antisite. In MoSi2 and WSi2 a defect's energy can converge slowly with the cell's size. So a weak binding's sign may differ at a lower coverage. ", "lab_check": "Too few measurements could be compared to pass or fail our segregation energies in conducting compounds. Against the only one, a loosely measured free energy in NiAl, r²SCAN bound the guest too strongly, by 438% of the measured size.", "clean_boundary": {"method": "r²SCAN", "crystal": "C11b", "disorientation_deg": 81.48, "energy_J_m2": 2.038, "excess_volume_A": 0.17, "work_of_separation_J_m2": 3.56, "roomiest_hole_radius_A": 2.04, "roomiest_hole_radius_in_the_bulk_A": 1.74, "repeat_in_coincidence_cells": 1, "found_by": "A search of 1,028 trials on interatomic potentials, ranked by the learned PET-MAD, varied the grains' slide, the boundary's number of atoms and its repeat, at the crystal's composition. r²SCAN relaxed the lowest candidates, and this is the lowest of those that ended soundly, or the simplest that ties with it. Another form lies within 3% of its energy."}, "in_the_perfect_crystal": [{"form": "in place of Si", "r²SCAN": {"site_without_the_guest": {"neighbours": "9 Si at a mean 2.88 Å and 5 W at a mean 2.61 Å", "Voronoi_volume_A3": 13.4}, "guest_to_neighbours_A": {"Si": [2.63, 2.68, 2.68, 2.68, 2.68, 3.19, 3.19, 3.19, 3.19], "W": [2.64, 2.67, 2.67, 2.67, 2.67]}, "guest_Voronoi_volume_A3": 14.2, "largest_move_of_the_host_A": 0.06, "guest_Bader_charge_e": 1.07}}], "at_the_boundary": [{"form": "in place of Si, 0.2 Å from the plane", "such_places_per_nm2": 3.68, "r²SCAN": {"site_without_the_guest": {"neighbours": "5 Si at a mean 2.51 Å and 4 W at a mean 2.65 Å", "Voronoi_volume_A3": 13.5}, "guest_off_that_site_A": 0.33, "guest_to_neighbours_A": {"Si": [2.37, 2.52, 2.54, 2.6, 2.61], "W": [2.65, 2.77, 2.78, 2.94]}, "guest_Voronoi_volume_A3": 14.9, "largest_move_of_the_host_A": 0.32, "guest_Bader_charge_e": 0.82, "segregation_energy_eV": -2.12}}, {"form": "in place of Si, 0.7 Å from the plane (the roomiest site)", "such_places_per_nm2": 3.68, "r²SCAN": {"site_without_the_guest": {"neighbours": "3 Si at a mean 2.56 Å and 5 W at a mean 2.61 Å", "Voronoi_volume_A3": 14.6}, "guest_off_that_site_A": 0.62, "guest_to_neighbours_A": {"Si": [2.5, 2.64, 2.76, 2.82, 2.96, 3.02, 3.08], "W": [2.65, 2.71, 2.97, 2.97, 3.15]}, "guest_Voronoi_volume_A3": 16.2, "largest_move_of_the_host_A": 0.43, "guest_Bader_charge_e": 1.01, "segregation_energy_eV": -2.02}}, {"form": "in place of Si, 0.7 Å from the plane", "such_places_per_nm2": 3.68, "r²SCAN": {"site_without_the_guest": {"neighbours": "6 Si at a mean 2.59 Å and 4 W at a mean 2.60 Å", "Voronoi_volume_A3": 13.3}, "guest_to_neighbours_A": {"Si": [2.4, 2.46, 2.63, 2.65, 2.68], "W": [2.67, 2.7, 2.72, 2.87]}, "guest_Voronoi_volume_A3": 14.7, "largest_move_of_the_host_A": 0.27, "guest_Bader_charge_e": 0.82, "segregation_energy_eV": -1.51}}, {"form": "in place of Si, 1.6 Å from the plane (the tightest site)", "such_places_per_nm2": 3.68, "r²SCAN": {"site_without_the_guest": {"neighbours": "4 Si at a mean 2.48 Å and 5 W at a mean 2.61 Å", "Voronoi_volume_A3": 13.1}, "guest_off_that_site_A": 0.36, "guest_to_neighbours_A": {"Si": [2.48, 2.51, 2.6, 2.69, 2.76, 2.86], "W": [2.57, 2.62, 2.7, 2.85, 2.87]}, "guest_Voronoi_volume_A3": 14.1, "largest_move_of_the_host_A": 0.23, "guest_Bader_charge_e": 0.88, "segregation_energy_eV": -1.02}}, {"form": "in place of Si, 1.7 Å from the plane", "such_places_per_nm2": 3.68, "r²SCAN": {"site_without_the_guest": {"neighbours": "6 Si at a mean 2.62 Å and 4 W at a mean 2.60 Å", "Voronoi_volume_A3": 13.4}, "guest_off_that_site_A": 0.38, "guest_to_neighbours_A": {"Si": [2.47, 2.48, 2.62, 2.62, 2.73, 2.86, 2.86], "W": [2.67, 2.7, 2.74, 2.82]}, "guest_Voronoi_volume_A3": 14.3, "largest_move_of_the_host_A": 0.4, "guest_Bader_charge_e": 0.88, "segregation_energy_eV": -0.98}}, {"form": "in place of Si, 1.9 Å from the plane", "such_places_per_nm2": 3.68, "r²SCAN": {"site_without_the_guest": {"neighbours": "5 W at a mean 2.63 Å and 7 Si at a mean 2.86 Å", "Voronoi_volume_A3": 14.5}, "guest_to_neighbours_A": {"W": [2.61, 2.62, 2.7, 2.79, 2.87], "Si": [2.63, 2.67, 2.69, 2.79, 2.84, 3.12]}, "guest_Voronoi_volume_A3": 15.3, "largest_move_of_the_host_A": 0.19, "guest_Bader_charge_e": 1.03, "segregation_energy_eV": -0.75}}], "lowest_form": {"segregation_energy_eV": {"r²SCAN": -2.12, "PBEsol": -2.05, "RPBE": -1.96}, "agreement": "The methods agree on the sign. In r²SCAN, PBEsol and RPBE the boundary binds the guest. They span 0.16 eV, or 8% of the largest."}, "cohesion": {"method": "The cell is parted at the weakest cut that was found for the clean boundary (others may be as weak) by 13 Å of vacuum, with a dipole correction, and relaxed. The change in the work of separation is the guest's energy on the faces less that in its lowest form at the boundary (Rice and Wang's measure), so a positive one strengthens it and a negative one embrittles it. This is ideal brittle parting, with no plasticity, and it matters only as far as the guest gathers there. r²SCAN relaxed 4 of the potential's forms on the faces.", "lab_check": "Too few measurements could be compared to pass or fail our changes to cohesion in conducting compounds. r²SCAN had the right sign for 0 of 2 guests that mechanical tests find to strengthen NiAl's boundaries, or for 2 of 2 with the guest left where the cut finds it. No other compound was checked.", "with_the_guest_in_its_lowest_form_on_or_just_under_either_face": {"form": "in place of Si, 1.2 Å beneath the outermost plane of a face that ends in Si, though open to the vacuum", "r²SCAN": {"site_without_the_guest": {"neighbours": "2 Si at a mean 2.50 Å and 4 W at a mean 2.60 Å"}, "guest_to_neighbours_A": {"W": [2.65, 2.78, 2.8, 2.81], "Si": [2.66, 2.85, 2.89, 3.13, 3.13]}, "largest_move_of_the_host_A": 1.18, "guest_Bader_charge_e": 0.99, "change_in_work_function_eV": 0.12, "segregation_energy_eV": -2.47}, "change_in_work_of_separation_eV_per_guest": {"r²SCAN": -0.36, "PBEsol": -0.24, "RPBE": -0.17}}, "with_the_guest_left_where_that_cut_finds_it": {"form": "0.3 Å beneath the outermost plane of a face that ends in Si, though open to the vacuum, with one Si site left empty on the other face", "r²SCAN": {"site_without_the_guest": {"neighbours": "1 Si at a mean 2.32 Å and 3 W at a mean 2.58 Å"}, "guest_to_neighbours_A": {"W": [2.63, 2.76], "Si": [2.65, 2.65, 2.68, 2.75, 3.22, 3.22]}, "largest_move_of_the_host_A": 0.23, "guest_Bader_charge_e": 0.91, "change_in_work_function_eV": -0.26, "segregation_energy_eV": -1.85}}}, "structure": {"about": "The lowest form at the boundary, relaxed in r²SCAN, in Å, from the guest outwards. The boundary is normal to z.", "cell": [[6.813, -5.988, 0.0], [6.813, 5.988, 0.0], [0.0, 0.0, 24.01]], "atoms": "Ta 0.00 0.00 0.00; Si -1.78 1.27 0.91; Si -1.18 -2.03 -0.93; Si 1.49 -0.90 -1.85; Si 0.95 -0.77 2.29; Si -1.46 -1.67 1.38; W 1.55 1.67 -1.35; W 0.85 1.84 1.88; W 1.15 -2.52 0.26; W -0.81 -0.13 -2.83; Si 2.94 1.00 0.79; Si -0.74 2.40 -2.22; W -1.42 0.11 3.24; W -2.94 1.63 -1.33; Si -3.08 -0.93 -1.89; W -1.15 3.59 0.26; Si 3.22 -1.66 1.42; Si 3.50 -1.90 -0.95; Si 1.49 0.77 -3.79; Si -1.42 2.70 2.83; Si -4.21 -0.04 -0.04; Si -0.75 -2.69 -3.33; Si 1.16 4.11 -0.96; W -3.61 -2.46 0.35; Si 0.76 -3.32 2.78; Si -3.68 -0.76 2.32; Si 0.85 0.94 4.27; Si 1.55 -3.56 -2.20; W 3.14 0.08 3.30; W -0.65 -4.36 -1.37; Si 0.92 4.33 1.44; W -3.86 1.80 1.89; W 3.74 -0.09 -2.81; Si -1.44 -2.48 3.81; W -1.49 -4.18 1.83; W 1.51 -1.81 -4.26; Si 4.88 0.00 -0.05; Si -3.04 0.77 -3.78; Si 1.52 3.32 -3.33; Si 3.12 2.65 2.81; Si 3.80 2.41 -2.17; Si -0.77 1.61 -4.77; W 0.82 -1.61 4.76; Si 0.70 -4.98 0.80; Si 0.85 3.51 3.83; Si -0.77 -0.97 -5.26; Si -0.79 5.08 -1.90; Si 3.09 -2.50 3.83; W -3.03 -1.83 -4.28; Si -3.02 3.31 -3.32; Si -3.71 0.94 4.29; Si -1.44 1.79 5.28; Si 5.44 -0.75 2.30; Si -1.43 -0.77 5.75; W -0.77 4.17 -4.28; W -5.33 -0.10 -2.82; W -3.70 -1.62 4.79; Si 3.77 1.62 -4.76; Si 3.11 1.80 5.29; Si 1.51 -0.11 -6.26; W 1.50 2.46 -5.77; Si -0.78 -5.21 -3.79; Si 3.77 -0.95 -5.24; Si 3.10 -0.78 5.76; W -1.44 4.36 4.78; Si 1.50 -4.37 -4.76; Si 0.83 -4.18 5.28; W -0.76 -3.53 -5.77; Si 0.83 0.06 6.78; W -5.97 0.10 3.30; W 0.83 2.64 6.25; Si 5.39 0.95 4.27; Si -3.04 -0.11 -6.26; W -3.04 2.46 -5.76; W -1.44 -3.35 6.25; W -0.76 0.74 -7.24; Si 1.50 -2.68 -6.73; Si -5.31 -0.95 -5.25; Si -0.77 3.30 -6.74; Si 0.83 -2.51 7.26; Si -3.71 0.06 6.78; W -3.71 2.64 6.25; Si 0.83 5.21 5.77; Si -3.04 -2.69 -6.74; W -1.44 0.93 7.74; Si -0.77 -1.83 -7.75; Si -1.44 3.48 7.26; W 3.78 0.74 -7.24; W 3.10 0.93 7.74; Si 1.51 1.61 -8.20; Si -1.43 -1.67 8.23; Si -3.71 -2.51 7.26; Si 5.37 0.07 6.78; Si 6.05 -0.11 -6.26; Si 3.77 -1.83 -7.75; Si -3.03 1.61 -8.19; W 1.50 -0.97 -8.73; Si 0.81 1.79 8.69; Si 1.50 4.16 -7.75; Si 3.11 -1.67 8.23; W -5.30 0.74 -7.24; W 0.86 -0.79 9.21; W 0.83 -5.06 7.74; W -3.05 -0.97 -8.73; Si -0.76 -4.38 -8.20; Si 0.84 4.32 8.24; Si -0.76 2.45 -9.22; Si -3.73 1.79 8.69; Si -0.81 -0.13 -9.70; Si -1.46 -4.20 8.69; W -3.68 -0.79 9.21; Si 1.52 -3.54 -9.22; W -0.78 5.01 -8.73; Si -1.43 0.02 10.12; Si 3.79 2.45 -9.22; Si -1.47 2.67 9.84; Si 3.73 -0.13 -9.70; Si 0.80 -3.32 9.84; W -0.71 -2.69 -10.18; Si 3.11 0.02 10.12; Si 3.07 2.67 9.84; W 5.40 -0.79 9.21; Si 1.44 0.78 -10.59; W 1.56 3.30 -10.18; Si -3.10 0.78 -10.59; W -1.53 -2.54 10.66; Si -5.35 -0.13 -9.70; W -2.98 3.30 -10.18; Si 1.17 1.03 11.06; W 0.75 3.45 10.66; W 3.02 -2.54 10.66; Si 1.63 -1.94 -11.21; Si -3.37 1.03 11.06; Si -2.91 -1.94 -11.21; Si -5.97 0.02 10.12; Si -0.83 -5.21 -10.59; W -0.96 1.55 -11.70; Si -0.64 4.05 -11.21; Si -0.25 -0.87 11.93; Si -1.10 -4.96 11.06; W 3.58 1.55 -11.70; W 1.31 -4.44 -11.70; Si 4.29 -0.87 11.93; Si -4.79 -0.87 11.93"}, "run_times": ["relaxations with the learned potential PET-MAD, which propose the guest's sites, 3 runs (81 to 144 atoms): 41 to 312 s each on 16 vCPUs (AMD EPYC).", "r²SCAN relaxation, 20 runs (81 to 144 atoms): 35 to 475 s each on 8 vCPUs (AMD EPYC, Intel Xeon).", "r²SCAN single point, with a search for lower electronic states, in the DFT code, 4 runs (81 atoms): 164 to 256 s each on 8 vCPUs (AMD EPYC).", "PBEsol stresses of the perfect crystal, for its lattice, in the DFT code (3 atoms): 22 s on 16 vCPUs (AMD EPYC).", "PBEsol single point, with a search for lower electronic states, in the DFT code, 4 runs (81 atoms): 87 to 122 s each on 8 vCPUs (AMD EPYC, Intel Xeon).", "RPBE stresses of the perfect crystal, for its lattice, in the DFT code (3 atoms): 25 s on 16 vCPUs (AMD EPYC).", "RPBE single point, with a search for lower electronic states, in the DFT code, 4 runs (81 atoms): 107 to 165 s each on 8 vCPUs (AMD EPYC).", "r²SCAN single point, with a search for lower electronic states, in the DFT code, 2 runs (144 atoms): 22 to 30 s each on one H200.", "r²SCAN single point, with a search for lower electronic states, in the DFT code, 9 runs (144 atoms): 227 to 1,105 s each on 16 vCPUs (AMD EPYC, AMD EPYC 9755, Intel Xeon).", "PBEsol single point, with a search for lower electronic states, in the DFT code (144 atoms): 230 s on 16 vCPUs (AMD EPYC 9755).", "PBEsol single point, with a search for lower electronic states, in the DFT code, 6 runs (144 to 432 atoms): 15 to 31 s each on one H100.", "RPBE single point, with a search for lower electronic states, in the DFT code (144 atoms): 221 s on 16 vCPUs (AMD EPYC 9755).", "RPBE single point, with a search for lower electronic states, in the DFT code, 2 runs (144 atoms): 16 to 23 s each on one H200.", "RPBE single point, with a search for lower electronic states, in the DFT code, 4 runs (144 to 432 atoms): 22 to 31 s each on one H100.", "r²SCAN relaxation (432 atoms): 13 s on one H100.", "r²SCAN single point, with a search for lower electronic states, in the DFT code, 2 runs (432 atoms): 45 to 51 s each on one H100."]}